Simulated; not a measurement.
{"material": "amorphous SiO₂/largely crystalline HfO₂ with an oxide layer of 50% Tc and 50% Y, at 3.6×10¹⁴ cations/cm²", "family": "thinner and thicker dipole layers between amorphous silica and largely crystalline hafnia", "design": {"dopant": "Tc", "codopant": "Y", "share": 50, "cations": 4}, "added_cations_1e14_per_cm2": {"Tc": 1.81, "Y": 1.81}, "method": "Learned potentials made this structure. NEP89 quenched the two films, and PET-MAD relaxed them, and then, with every mass set to 25 u, melted the middle of the stack at 5000 K, held it at 3200 K for 4.5 ps, cooled it to 1400 K in 9 ps and then to 100 K, and relaxed it. r²SCAN at 500 eV (PAW, Γ point, dipole correction) then relaxed it for up to 12 steps, towards 0.12 eV/Å. Atoms tagged 0 stayed where the potentials put them, and those tagged 2 moved as one body. The undoped stacks' and crystalline oxides' values were calculated beforehand in the DFT code, with the same PAW files. A threshold shift is the vacuum step of a blank, which is the same stack with a layer of HfO₂, less this stack's. In trials with Tc alone, at eight cations a cell, no chain of bonds joined the silica to the hafnia in 8 of 11 cells. The shift of such a cell is that of two separate faces with the oxide between them, and not of a bonded gate stack. The blank's layer has as many cations as this one. What HSE06 adds to the blank is taken from a blank with eight. No cell was tested for whether bonds still join the silica to the hafnia.", "check_against_measurements": "At this dose the method failed its check. With La, Al and Y, mean shifts from the blank were 0.165 V off, where predicting no shift gives 0.166, though the three came out in the measured order. From the stack with no layer, which wasn't the check's zero, they were 0.05 V off. The measured values were interpolated or scaled from other doses, and the other elements and quantities are unchecked at this one. No measured shift was compared for Tc. Measured with Y alone, in other stacks: −0.14 V for 0.1 nm of its oxide, and −0.22 V for 0.7 nm (Zheng et al., IEEE Transactions on Electron Devices, 2022).", "limits": "There is no silicon channel, gate metal or fixed charge, and the layer was put at the interface by hand. The potentials have no explicit long-range electrostatics. PET-MAD's energies favour large dipoles more than r²SCAN's do, so it probably exaggerates differences between layers. The slab's free faces can set its gap. The melt's height is fixed by an assumed volume for each oxide, which the added thickness mostly repeats.", "note": "This is one small glass. Its step scatters from glass to glass by 0.6 to 1.2 V, depending on the layer, so only the mean of many is a prediction. A state's shares are as the DFT code divides it among the atoms, and another division would give other shares.", "zero_of_the_shifts": "The blank only adds HfO₂ to HfO₂, which should shift nothing, yet its vacuum step lies 0.21 ± 0.05 V from that of the stack with no layer, for an unknown cause. So the zero of these shifts is unsure by about that much, and those from the blank were mostly more negative than the measured ones.", "threshold_shift_of_all_cells_V": {"mean": -0.266, "standard_error": 0.083, "cells": 114, "mean_from_the_stack_with_no_layer": -0.044}, "r2SCAN": {"vacuum_step_hafnia_less_silica_eV": -2.091, "slab_gap_eV": 1.694, "highest_filled_state_shares": {"O": 0.95, "Si": 0.01, "Hf": 0.03, "Y": 0.01, "Tc": 0.0}, "lowest_empty_state_shares": {"O": 0.5, "Si": 0.0, "Hf": 0.03, "Y": 0.0, "Tc": 0.48}, "threshold_shift_V": 0.272, "largest_force_left_eV_per_angstrom": 0.106, "dopants": {"Tc": {"effective_coordination_number": 3.97, "oxygen_bond_angstrom": 1.723, "share_of_its_oxygens_on_Si": 0.0, "share_of_its_oxygens_on_Hf": 0.62}, "Y": {"effective_coordination_number": 5.52, "oxygen_bond_angstrom": 2.261, "share_of_its_oxygens_on_Si": 0.46, "share_of_its_oxygens_on_Hf": 0.62}}, "Si_O_Si_bridges": 45, "oxygens_on_one_Si": 6, "O_O_bonds": 0}, "structure_from_the_learned_potentials": {"cell_angstrom": [10.5, 10.5, 29.0], "elements": "O O O Si O O Si Si O O O O O O Si O O Si Si O O O Si O O Si Si Si Si O O O Si Si O O O O O O O O O Si O Si O O O O O O Si Si Si O Si O Si O Si O O Si O Si Si O O O O O O O Hf Hf O O O Hf O O O Hf O Hf Hf O O O O Hf O Hf O O Hf O Hf O Hf O O Hf O Hf O O O O O O Hf O O O O Hf Hf Hf O O O O O Hf O Hf O O O Hf Hf Hf O O Hf O Hf O O O O O O Y Tc Y O O O O Tc O O O O O", "tags": "01010100010011000111100111110000001010000111001100110011100000001111001121211112211112222111111121111222212212222111221122211112121121122122112111111111111111", "positions_angstrom": [[1.491, 1.993, 8.87], [1.997, 4.332, 10.216], [9.067, 2.102, 5.364], [4.836, 9.22, 11.633], [9.126, 8.83, 7.522], [2.626, 6.165, 12.523], [10.117, 4.784, 8.246], [3.852, 3.66, 6.533], [1.049, 8.034, 7.588], [5.003, 8.465, 10.217], [8.272, 7.332, 5.521], [5.706, 0.946, 8.091], [7.434, 2.155, 9.758], [0.233, 10.158, 9.029], [5.2, 6.271, 7.147], [8.322, 10.027, 5.326], [3.523, 3.583, 8.093], [0.714, 0.949, 9.831], [0.032, 3.738, 14.151], [0.19, 4.104, 12.493], [8.862, 8.898, 11.765], [2.605, 4.09, 5.62], [10.39, 8.672, 8.524], [1.821, 0.426, 10.912], [9.887, 5.052, 14.816], [8.451, 2.102, 11.02], [7.622, 9.894, 11.48], [9.585, 4.711, 11.411], [1.323, 4.971, 5.995], [8.034, 4.657, 5.718], [4.728, 7.453, 6.142], [4.507, 6.543, 8.595], [7.152, 0.854, 8.842], [3.943, 8.838, 6.437], [2.578, 7.592, 10.187], [4.949, 4.838, 6.443], [9.934, 4.689, 9.834], [9.481, 3.463, 7.542], [6.614, 1.457, 5.645], [8.233, 0.871, 7.623], [0.058, 4.29, 5.256], [7.353, 10.083, 9.859], [4.5, 0.274, 11.384], [3.861, 7.866, 9.247], [1.112, 4.947, 7.623], [1.286, 8.006, 5.976], [9.967, 1.698, 10.559], [3.547, 2.421, 10.461], [4.82, 10.1, 6.011], [6.773, 6.34, 7.408], [8.401, 3.606, 11.639], [10.07, 7.714, 9.768], [9.26, 3.594, 5.924], [5.319, 1.043, 6.5], [2.585, 3.16, 9.327], [3.559, 8.594, 12.421], [3.183, 1.161, 11.412], [9.29, 6.03, 7.606], [9.034, 8.709, 5.897], [0.013, 8.662, 5.248], [8.076, 6.075, 6.525], [2.578, 8.879, 5.587], [1.52, 6.485, 5.498], [8.101, 0.973, 6.0], [6.337, 9.259, 12.257], [2.4, 7.564, 11.832], [9.914, 7.732, 11.378], [0.846, 8.05, 12.072], [3.565, 8.89, 8.016], [4.25, 2.17, 6.104], [10.104, 6.354, 17.202], [7.962, 0.906, 12.021], [6.919, 5.459, 23.046], [2.69, 2.006, 16.61], [4.207, 5.696, 23.146], [4.694, 9.521, 19.382], [6.102, 0.236, 19.774], [1.054, 2.089, 18.481], [7.242, 7.266, 15.773], [4.324, 1.794, 23.185], [8.231, 0.345, 23.188], [0.944, 10.225, 19.748], [0.727, 0.449, 15.731], [9.194, 5.913, 19.361], [2.838, 1.788, 12.854], [6.988, 7.387, 22.36], [1.425, 3.652, 21.577], [5.285, 7.409, 23.579], [0.005, 3.577, 23.165], [3.959, 0.276, 15.042], [2.637, 7.056, 20.332], [9.679, 2.17, 19.162], [7.634, 5.67, 17.903], [9.174, 1.14, 16.059], [8.528, 1.294, 20.719], [7.089, 5.115, 13.913], [9.581, 9.167, 22.981], [0.009, 7.407, 19.763], [6.695, 3.594, 17.945], [9.751, 0.131, 17.95], [5.62, 0.57, 16.063], [8.047, 8.145, 23.752], [8.334, 6.27, 21.215], [9.197, 5.196, 22.74], [5.714, 2.043, 21.752], [1.456, 0.32, 17.741], [2.738, 2.203, 22.104], [4.917, 5.484, 21.331], [8.438, 2.319, 17.538], [2.353, 5.109, 22.583], [3.002, 0.086, 23.345], [8.506, 9.1, 21.271], [6.409, 3.965, 21.598], [7.055, 4.018, 16.046], [3.445, 9.747, 21.022], [2.661, 4.103, 19.958], [10.28, 6.856, 23.226], [4.196, 9.023, 22.815], [3.805, 5.791, 19.508], [6.671, 7.704, 17.584], [4.654, 3.744, 23.66], [5.515, 0.104, 23.306], [8.042, 3.384, 22.644], [9.841, 4.109, 19.036], [0.075, 5.223, 21.187], [8.208, 5.564, 15.739], [7.544, 0.273, 15.554], [9.408, 1.888, 22.522], [5.086, 7.403, 18.896], [0.229, 0.439, 23.133], [4.596, 4.736, 15.306], [2.322, 1.407, 14.825], [6.851, 0.204, 21.68], [9.686, 9.183, 19.584], [4.894, 4.376, 18.423], [2.9, 7.437, 23.041], [1.71, 0.307, 21.612], [5.637, 9.444, 17.326], [1.317, 6.914, 21.834], [5.822, 8.858, 21.412], [0.383, 1.985, 21.033], [2.45, 5.961, 17.725], [0.859, 8.883, 21.948], [8.244, 8.142, 18.631], [1.594, 3.385, 14.419], [3.492, 2.615, 18.429], [5.712, 4.042, 14.251], [2.578, 4.114, 12.259], [9.636, 2.459, 14.618], [9.325, 6.261, 11.809], [1.406, 8.6, 17.424], [5.839, 2.329, 14.566], [1.258, 6.938, 16.927], [5.516, 1.996, 17.45], [1.558, 6.893, 15.294], [4.877, 4.056, 12.742], [3.353, 0.274, 18.527], [7.272, 3.828, 19.885]]}, "structure_after_r2SCAN": {"cell_angstrom": [10.5, 10.5, 29.0], "elements": "O O O Si O O Si Si O O O O O O Si O O Si Si O O O Si O O Si Si Si Si O O O Si Si O O O O O O O O O Si O Si O O O O O O Si Si Si O Si O Si O Si O O Si O Si Si O O O O O O O Hf Hf O O O Hf O O O Hf O Hf Hf O O O O Hf O Hf O O Hf O Hf O Hf O O Hf O Hf O O O O O O Hf O O O O Hf Hf Hf O O O O O Hf O Hf O O O Hf Hf Hf O O Hf O Hf O O O O O O Y Tc Y O O O O Tc O O O O O", "tags": "01010100010011000111100111110000001010000111001100110011100000001111001121211112211112222111111121111222212212222111221122211112121121122122112111111111111111", "positions_angstrom": [[1.491, 1.993, 8.87], [2.02, 4.37, 10.182], [9.067, 2.102, 5.364], [4.864, 9.268, 11.61], [9.126, 8.83, 7.522], [2.703, 6.261, 12.527], [10.117, 4.784, 8.246], [3.852, 3.66, 6.533], [1.049, 8.034, 7.588], [5.017, 8.484, 10.21], [8.272, 7.332, 5.521], [5.706, 0.946, 8.091], [7.466, 2.158, 9.767], [0.278, 10.138, 9.072], [5.2, 6.271, 7.147], [8.322, 10.027, 5.326], [3.523, 3.583, 8.093], [0.747, 0.946, 9.855], [0.375, 4.14, 14.166], [0.344, 4.271, 12.486], [8.885, 8.927, 11.778], [2.605, 4.09, 5.62], [10.39, 8.672, 8.524], [1.871, 0.503, 10.96], [10.282, 5.507, 14.809], [8.492, 2.114, 11.027], [7.643, 9.917, 11.484], [9.667, 4.744, 11.42], [1.323, 4.971, 5.995], [8.034, 4.657, 5.718], [4.728, 7.453, 6.142], [4.507, 6.543, 8.595], [7.152, 0.854, 8.842], [3.943, 8.838, 6.437], [2.592, 7.632, 10.19], [4.949, 4.838, 6.443], [9.961, 4.696, 9.836], [9.481, 3.463, 7.542], [6.614, 1.457, 5.645], [8.233, 0.871, 7.623], [0.058, 4.29, 5.256], [7.364, 10.091, 9.865], [4.56, 0.325, 11.337], [3.875, 7.876, 9.243], [1.112, 4.947, 7.623], [1.286, 8.006, 5.976], [9.997, 1.685, 10.574], [3.584, 2.473, 10.422], [4.82, 10.1, 6.011], [6.773, 6.34, 7.408], [8.516, 3.606, 11.684], [10.07, 7.719, 9.77], [9.26, 3.594, 5.924], [5.319, 1.043, 6.5], [2.572, 3.174, 9.306], [3.566, 8.7, 12.404], [3.255, 1.23, 11.403], [9.29, 6.03, 7.606], [9.034, 8.709, 5.897], [0.013, 8.662, 5.248], [8.076, 6.075, 6.525], [2.578, 8.879, 5.587], [1.52, 6.485, 5.498], [8.101, 0.973, 6.0], [6.355, 9.278, 12.253], [2.422, 7.645, 11.83], [9.931, 7.763, 11.376], [0.861, 8.097, 12.069], [3.565, 8.89, 8.016], [4.25, 2.17, 6.104], [10.958, 6.914, 17.366], [7.977, 0.927, 12.029], [7.599, 6.188, 23.091], [3.297, 2.599, 16.585], [4.886, 6.425, 23.191], [5.4, 10.182, 19.442], [6.786, 0.931, 19.812], [1.736, 2.742, 18.528], [7.764, 7.884, 15.728], [5.003, 2.523, 23.23], [8.91, 1.074, 23.233], [1.589, 10.909, 19.807], [1.248, 0.992, 15.858], [9.815, 6.535, 19.386], [3.022, 1.924, 12.839], [7.668, 8.116, 22.404], [2.104, 4.381, 21.622], [5.965, 8.138, 23.624], [0.684, 4.306, 23.21], [4.399, 0.683, 15.173], [3.311, 7.77, 20.349], [10.356, 2.806, 19.215], [8.339, 6.26, 17.767], [9.648, 1.647, 16.211], [9.163, 2.072, 20.789], [7.324, 5.602, 13.824], [10.261, 9.896, 23.026], [0.654, 8.04, 19.842], [7.306, 4.226, 17.972], [10.352, 0.792, 18.074], [6.043, 1.15, 16.195], [8.727, 8.874, 23.797], [9.014, 6.998, 21.26], [9.877, 5.925, 22.785], [6.394, 2.772, 21.797], [2.121, 0.954, 17.82], [3.417, 2.932, 22.149], [5.597, 6.212, 21.376], [9.047, 2.99, 17.608], [3.032, 5.838, 22.628], [3.681, 0.815, 23.39], [9.186, 9.829, 21.316], [7.088, 4.694, 21.643], [7.337, 4.629, 16.036], [4.126, 10.487, 21.068], [3.314, 4.809, 19.987], [10.96, 7.585, 23.27], [4.876, 9.752, 22.86], [4.502, 6.484, 19.567], [7.342, 8.305, 17.595], [5.334, 4.473, 23.705], [6.194, 0.833, 23.351], [8.722, 4.112, 22.689], [10.496, 4.739, 19.142], [0.749, 5.933, 21.242], [8.517, 6.093, 15.531], [7.977, 0.857, 15.728], [10.088, 2.617, 22.567], [5.844, 8.027, 18.998], [0.909, 1.168, 23.178], [4.866, 5.239, 15.276], [2.791, 1.84, 14.879], [7.53, 0.932, 21.725], [10.359, 9.798, 19.636], [5.528, 5.047, 18.457], [3.58, 8.166, 23.086], [2.39, 1.036, 21.657], [6.241, 10.024, 17.43], [1.996, 7.643, 21.879], [6.501, 9.587, 21.457], [1.062, 2.698, 21.075], [3.302, 6.7, 17.695], [1.538, 9.612, 21.993], [8.938, 8.744, 18.626], [1.947, 3.772, 14.356], [4.077, 3.334, 18.396], [5.964, 4.513, 14.234], [2.79, 4.236, 12.157], [9.979, 2.917, 14.732], [9.355, 6.291, 11.81], [2.037, 9.252, 17.525], [6.134, 2.826, 14.65], [2.0, 7.6, 16.983], [6.098, 2.63, 17.544], [2.181, 7.58, 15.33], [5.09, 4.395, 12.752], [4.033, 0.91, 18.527], [7.905, 4.703, 19.908]]}, "run_times": ["melt and quench of 2 cells with the learned potential PET-MAD, 64 runs (158 atoms): 2,080 to 5,128 s each on 4 vCPUs (AMD EPYC, Intel Xeon).", "r²SCAN relaxation, 128 runs (158 atoms): 125 to 677 s each on 16 vCPUs (AMD EPYC, Intel Xeon).", "HSE06 single point, 3 runs (158 atoms): 720 to 1,061 s each on 16 vCPUs (AMD EPYC)."]}